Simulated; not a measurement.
{"formula": "Li4FeSnO6", "space_group": "C2", "property": "lattice thermal conductivity", "of": {"temperature_K": 300}, "method": {"name": "harmonic phonons by finite displacements in r²SCAN+U", "program": "Our DFT code for the forces and phonopy 4.13 for the interpolation, with our own scripts for the force constants and sums", "known_error": "In our tests of r²SCAN, 11 of 136 crystals with a measured structure had an imaginary mode, and in 7 crystals whose lowest mode was at 20i to 73i cm⁻¹, VASP's lay within 9 cm⁻¹ of it."}, "notes": ["Wavevectors q are in the reciprocal axes of the conventional cell.", "The values leave out spin–orbit coupling.", "The remaining notes are on the crystal's structure and ground state.", "In our tests on oxides, the gap in r²SCAN with a U missed measured ones by 0.5 eV on average, and was about as often too wide as too narrow.", "r²SCAN+U can choose the wrong magnetic order, or give one to a crystal that really has none."], "caution": "Some of these results are doubtful; see the notes after them.", "values": {"conductivity_W_per_m_K": null}, "structure": {"cell": {"a": 5.093, "b": 9.041, "c": 5.077, "beta": 108.25}, "sites": [["Li", "2a", 0, 0, 0], ["Li", "2a", 0, 0.3109, 0], ["Li", "2a", 0, 0.6724, 0], ["Li", "2b", 0, 0.1564, 0.5], ["Fe", "2b", 0, 0.8258, 0.5], ["Sn", "2b", 0, 0.4958, 0.5], ["O", "4c", 0.2304, 0.83, 0.2795], ["O", "4c", 0.2298, 0.6612, 0.7389], ["O", "4c", 0.2472, 0.9759, 0.7393]], "relaxed_in": "r²SCAN+U (U = 2.5 eV on Fe)", "starting_structure": "a calculated one from the Open Quantum Materials Database"}, "ground_state": {"method": "r²SCAN+U", "program": "our DFT code", "energy_above_hull_meV_per_atom": 25, "magnetic_order": "antiferromagnetic"}, "notes_on_the_results": {"notes": ["No conductivity was calculated, since the Boltzmann equation needs every phonon to be real.", "There are imaginary modes at 5 of the 6 wavevectors that were calculated. The lowest calculated mode is 183i cm⁻¹ at q = (0, 0, 1/2). It has 79% of its kinetic energy on O and 16% on Li. So the crystal would distort at 0 K, unless zero-point motion prevents it. Heat can make such a structure stable, which harmonic phonons can't show."]}, "run_times": {"this_property": ["Our DFT code, r²SCAN+U single point, 172 runs (spin-polarised): from 25 s (24 atoms, 256 k-points) to 5.6 min (48 atoms, 128 k-points) on 16 vCPUs (Intel Xeon), summing to 3.8 h.", "Our DFT code, PBEsol+U single point, 12 runs (24 atoms, spin-polarised): from 9 s to 39 s (both of those: 24 k-points, light settings) on 4 vCPUs, summing to 4.5 min.", "Our DFT code, PBEsol+U single point, 2 runs (24 atoms, spin-polarised): 19 s (196 k-points) and 24 s (192 k-points) on 16 vCPUs (Intel Xeon).", "Our DFT code, PBEsol+U search for the lowest filling of the orbitals, 2 runs (24 atoms, 12 k-points, spin-polarised, light settings): 9 to 10 s each on 4 vCPUs (AMD EPYC).", "Our DFT code, PBEsol+U relaxation (24 atoms, 90 k-points, spin-polarised, 8 steps): 27 s on 16 vCPUs (Intel Xeon).", "Our DFT code, PBEsol+U single point with band energies, 3 runs (24 atoms, 196 k-points, spin-polarised): from 26 s (bands at 10 k-points) to 64 s (bands at 186 k-points) on 16 vCPUs (Intel Xeon), summing to 1.9 min.", "Our DFT code, PBEsol+U DFPT permittivity and Born charges with their ground state (24 atoms, 196 k-points, further k-points of its own for the field's response, spin-polarised): 1.9 min on 16 vCPUs (Intel Xeon).", "phonopy, phonon spectrum and thermal properties from given force constants (12 atoms): 6 s on 4 vCPUs (AMD EPYC).", "phonopy, phonon density of states from given force constants (12 atoms): 3 s on 4 vCPUs (AMD EPYC).", "Together these used 62 vCPU-hours."]}}